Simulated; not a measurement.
{"formula": "TlCr3V2S8", "space_group": "Cm", "property": "relaxed structure and formation energy", "method": {"name": "r²SCAN", "program": "our DFT code", "known_error": "On compounds other than oxides and halides in our tests, it missed measured formation enthalpies by 0.06 eV per atom and volumes by 1.6% on average. Its competing phases and elements may have used any of our builds. Put on one zero, their energies agreed within 0.13 meV per atom in nine of ten, but about one magnetic run in fifty ended in another state."}, "notes": ["The values with spin–orbit coupling rest on a further run, with no atom moved and the spins started along c. All the others leave it out. In our tests on six compounds, our DFT code and VASP differed by 0.01 eV per atom on average in the coupling's effect on the formation energy.", "The hull is built from a list of measured and predicted phases of these elements, in the same method. Most of those were relaxed by a learned potential and then loosely by DFT, which in a few left the potential's cell as it was.", "In our tests the cohesive energies of 22 transition metals missed by 0.4 eV per atom on average, and a compound carries its elements' errors in proportion.", "Without spin–orbit coupling, which lowers free atoms of Tl, Pb, Bi and Po, the cohesive energy is too high.", "A label such as Cr1 counts that element's sites, in the structure's order.", "Our list of phases has no other structure of this formula, so none was compared.", "Its gap is called direct or indirect in the zone of the magnetic cell, which is twice as large as the crystal's primitive cell and folds its bands.", "r²SCAN can choose the wrong magnetic order, or give one to a crystal that really has none."], "caution": "Some of these results are doubtful; see the notes after them.", "structure": {"cell": {"a": 17.643, "b": 3.491, "c": 8.683, "beta": 104.26}, "sites": [["Tl", "2a", 0, 0, 0], ["Cr", "2a", 0.1467, 0, 0.4681], ["Cr", "2a", 0.1925, 0, 0.8179], ["Cr", "2a", 0.7816, 0, 0.1534], ["V", "2a", 0.4809, 0, 0.4911], ["V", "2a", 0.8386, 0, 0.508], ["S", "2a", 0.0618, 0, 0.6405], ["S", "2a", 0.251, 0, 0.3319], ["S", "2a", 0.3162, 0, -0.0008], ["S", "2a", 0.4032, 0, 0.6739], ["S", "2a", 0.5747, 0, 0.3188], ["S", "2a", 0.6577, 0, 0.9722], ["S", "2a", 0.7277, 0, 0.6412], ["S", "2a", 0.914, 0, 0.3222]], "relaxed_in": "r²SCAN", "before_relaxation": {"source": "a calculated one from the Materials Project", "space_group": "Cm", "cell": {"a": 17.612, "b": 3.483, "c": 8.725, "beta": 103.46}, "sites": [["Tl", "2a", 0, 0, 0], ["Cr", "2a", 0.1565, 0, 0.4744], ["Cr", "2a", 0.2011, 0, 0.8292], ["Cr", "2a", 0.7915, 0, 0.16], ["V", "2a", 0.4899, 0, 0.499], ["V", "2a", 0.8485, 0, 0.516], ["S", "2a", 0.0714, 0, 0.6487], ["S", "2a", 0.2612, 0, 0.3407], ["S", "2a", 0.3258, 0, 0.0071], ["S", "2a", 0.4105, 0, 0.6787], ["S", "2a", 0.5843, 0, 0.332], ["S", "2a", 0.6677, 0, 0.9828], ["S", "2a", 0.7369, 0, 0.6488], ["S", "2a", 0.9242, 0, 0.3296]]}}, "values": {"formation_energy_eV_per_atom": -1.078, "energy_above_hull_meV_per_atom": 0, "cohesive_energy_eV_per_atom": 4.33, "band_gap_eV": 0.59, "gap_is_direct": false, "least_direct_gap_eV": 0.63, "density_g_per_cm3": 4.6, "volume_Å3_per_atom": 18.51, "magnetic_order": "antiferromagnetic", "kind_of_order_is_decided_in_this_method": true, "net_moment_μB_per_formula_unit": 0.0, "formation_energy_with_spin_orbit_eV_per_atom": -1.066, "band_gap_with_spin_orbit_eV": 0.59, "dimensions_of_bonding": 3, "is_polar": true, "nearest_neighbours_Å": {"V–S": 2.33, "Cr–S": 2.35, "Tl–S": 3.26}, "neighbours": {"Tl": "10 S at 3.26 to 3.68 Å and 2 Tl at 3.49 Å", "Cr1 and Cr2": "6 S at 2.35 to 2.51 Å and 1 Cr at 2.94 Å [CrS₆ octahedron, angles 84 to 96°]", "Cr3": "6 S at 2.36 to 2.48 Å and 1 V at 2.99 Å [CrS₆ octahedron, angles 87 to 96°]", "V1": "6 S at 2.34 to 2.49 Å and 2 V at 3.09 Å [VS₆ octahedron, angles 86 to 98°]", "V2": "6 S at 2.33 to 2.57 Å, 1 Cr at 2.99 Å and 2 V at 3.09 Å [VS₆ octahedron, uneven bonds, angles 81 to 99°]", "S1": "2 Cr at 2.36 and 2.44 Å, 2 V at 2.42 Å and 1 Tl at 3.55 Å", "S2": "3 Cr (1 at 2.42 and 2 at 2.48 Å) and 2 V at 2.57 Å", "S3 and S6": "3 Cr at 2.36 to 2.37 Å and 2 Tl at 3.34 to 3.68 Å", "S4": "3 V (1 at 2.34 and 2 at 2.37 Å) and 2 Tl at 3.41 Å", "S5": "2 Cr at 2.35 Å, 1 V at 2.49 Å and 2 Tl at 3.26 Å", "S7": "4 Cr (2 at 2.50 and 2 at 2.51 Å) and 1 V at 2.51 Å", "S8": "3 V (1 at 2.33 and 2 at 2.40 Å), 1 Cr at 2.43 Å and 1 Tl at 3.50 Å"}, "lowest_mixture_of_other_formulas": [{"formula": "TlCr3S5", "space_group": "C2/m", "share_of_atoms": 0.643, "formation_energy_eV_per_atom": -0.988, "structure_is_from": "the Materials Project"}, {"formula": "V5S8", "space_group": "C2/m", "share_of_atoms": 0.232, "formation_energy_eV_per_atom": -1.2, "structure_is_from": "the Materials Project"}, {"formula": "V3S4", "space_group": "C2/m", "share_of_atoms": 0.125, "formation_energy_eV_per_atom": -1.304, "structure_is_from": "the Materials Project"}], "energy_above_that_mixture_meV_per_atom": -1}, "notes_on_the_results": {"notes": ["DFT reaches this structure both by itself and after a learned potential has taken the relaxation's first steps. No distortion of lower symmetry was looked for, except any that an order of spins or orbitals brings, so the crystal may be unstable against one.", "Through its 10 S, Tl shares faces with 2 Tl and 2 Cr, edges with 1 Cr and 5 V, and corners with 11 Cr and 3 V. Through its 6 S, Cr1 shares a face with 1 Cr, edges with 1 Tl, 2 Cr and 4 V, and corners with 3 Tl and 4 Cr (Cr–S–Cr 128 to 131°). Through its 6 S, Cr2 shares faces with 1 Tl and 1 Cr, edges with 4 Cr, and corners with 4 Tl, 2 Cr (Cr–S–Cr 131°) and 4 V. Through its 6 S, Cr3 shares faces with 1 Tl and 1 V, edges with 4 Cr, and corners with 4 Tl, 2 Cr (Cr–S–Cr 128°) and 4 V. Through its 6 S, V1 shares edges with 4 Tl, 2 Cr and 4 V, and corners with 4 Cr. Through its 6 S, V2 shares a face with 1 Cr, edges with 1 Tl, 2 Cr and 4 V, and corners with 3 Tl and 4 Cr.", "The formation energy is relative to hcp Tl, antiferromagnetic bcc Cr, bcc V and orthorhombic S₈.", "Without a U, the gap in r²SCAN of a compound with moments on an open d shell can be several times too narrow."]}, "run_times": {"relaxation_and_ground_state": ["Our DFT code, r²SCAN single point, 45 runs: from 18 s (14 atoms, 60 k-points, spin-polarised, light settings) to 5.1 min (14 atoms, 192 k-points, spin-polarised) on 4 vCPUs, summing to 35 min.", "Our DFT code, r²SCAN single point, 5 runs (28 atoms, spin-polarised, light settings): from 8 s to 18 s (both of those: 30 k-points) on 16 vCPUs (AMD EPYC), summing to 69 s.", "Our DFT code, r²SCAN relaxation, 3 runs (14 atoms, spin-polarised): from 27 s (60 k-points, 5 steps) to 2.6 min (96 k-points, 8 steps) on 4 vCPUs, summing to 5.7 min.", "Our DFT code, r²SCAN relaxation, 3 runs (spin-polarised): from 4 s (14 atoms, 192 k-points, 2 steps) to 7 s (28 atoms, 54 k-points, 7 steps) on one H100 GPU, summing to 17 s.", "Our DFT code, r²SCAN relaxation, 5 runs (28 atoms, spin-polarised): from 26 s (96 k-points, 2 steps) to 2.2 min (48 k-points, 7 steps) on 16 vCPUs, summing to 6.1 min.", "Our DFT code, r²SCAN single point with band energies, 2 runs (28 atoms, 96 k-points, spin-polarised): 49 s (bands at 22 k-points) and 2.0 min (bands at 98 k-points) on 16 vCPUs.", "Our DFT code, r²SCAN single point with band energies (28 atoms, 40 k-points, bands at 12 k-points, spin-polarised): 80 s on 4 vCPUs (Intel Xeon 6975P-C).", "Our DFT code, r²SCAN+SOC single point with band energies (28 atoms, 40 k-points, bands at 12 k-points): 50 s on 16 vCPUs (AMD EPYC).", "Together these used 5.7 vCPU-hours and 17 s of an H100."]}}